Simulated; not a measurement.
{"formula": "Cs2LiAgSe2", "space_group": "Ibam", "property": "band gap", "method": {"name": "HSE06, without phonons or spin–orbit coupling, but for the values that name the coupling", "program": "dft", "known_error": "In our tests on 80 compounds of Cu or Ag, HSE06 missed the measured gap by 0.35 eV on average, and was usually too narrow."}, "notes": ["Coordinates of k are in the reciprocal axes of the conventional cell."], "values": {"band_gap_eV": 2.47, "gap_type": "indirect", "valence_top_at": "zone-boundary point k = (0, 1, 0)", "conduction_bottom_at": "Γ", "least_direct_gap_eV": 2.54, "least_direct_gap_at": "Γ", "band_gap_with_spin_orbit_eV": 2.41}, "structure": {"cell": {"a": 6.593, "b": 16.086, "c": 6.569}, "sites": [["Cs", "8j", 0.2385, 0.3268, 0], ["Li", "4a", 0, 0, 0.25], ["Ag", "4b", 0.5, 0, 0.25], ["Se", "8j", 0.2363, 0.0885, 0]], "relaxed_in": "r²SCAN+rVV10", "starting_structure": "a calculated one from the Alexandria database"}, "ground_state": {"method": "r²SCAN+rVV10", "program": "dft", "energy_above_hull_meV_per_atom": 3, "band_gap_eV": 2.03, "magnetic_order": "none"}, "notes_on_the_results": {"notes": ["The gap with spin–orbit coupling is HSE06's, less the 0.06 eV that the coupling takes from the gap in r²SCAN on this structure."]}, "run_times": {"this_property": ["HSE06 single point with band energies (12 atoms, 32 k-points, bands at 2 k-points): 27 s on 16 vCPUs (Intel Xeon).", "r²SCAN single point, 2 runs (12 atoms): 12 s (32 k-points) and 23 s (120 k-points) on 4 vCPUs (Intel Xeon).", "r²SCAN single point with band energies (12 atoms, 32 k-points, bands at 60 k-points): 14 s on 16 vCPUs (Intel Xeon).", "r²SCAN single point with band energies (12 atoms, 32 k-points, bands at 16 k-points): 17 s on 4 vCPUs (Intel Xeon).", "r²SCAN+SOC single point with band energies (12 atoms, 32 k-points, with a search for the band edges over many further k-points): 21 s on 16 vCPUs (Intel Xeon).", "Together these used 20 vCPU-minutes.", "Of these, the runs added for a study of the band edges with spin–orbit coupling (methods run: r²SCAN, r²SCAN+SOC) used 13 vCPU-minutes.", "A calculation may also rest on runs that weren't added for it."]}}